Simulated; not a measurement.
{"formula": "Cu2ZnGeS4", "space_group": "Pmn2_1", "property": "point defect", "of": {"defect": "N on S's site", "site": ["S", "2a", 0, 0.678, 0.3571]}, "method": {"name": "HSE06 supercell at one k-point, with the atoms held where r²SCAN left them after a search in PBEsol, and corrected for its size", "program": "VASP 6.6.1, with our DFT code for the band gap and the permittivities, and pydefect 0.10.1 for the correction", "known_error": "Only two deep acceptors' levels were checked, which were 0.06 and 0.13 eV deeper than measured; it binds localised holes less deeply than our study in r²SCAN, by up to 2 eV in the widest gaps."}, "notes": ["Only the nearest neighbours are listed, so longer bonds may be left out.", "The remaining notes are on the crystal's structure and ground state.", "A real form can lie above another if it is made at high pressure or temperature. DFT can also misrank two forms, as r²SCAN puts rutile above anatase, and hcp Co above bcc.", "r²SCAN puts Cu's and Ag's filled d levels too high, so such a compound's gap is typically 0.6 to 1.1 eV too narrow, and can close."], "caution": "The crystal's structure or ground state is in some doubt; see the notes after the results.", "values": {"host_band_gap_eV": 1.77, "stable_charges": [0, -1], "further_charges_may_be_stable": true, "transition_levels": [{"charges": "0/-1", "above_valence_band_eV": 0.57, "below_conduction_band_eV": 1.2}]}, "structure": {"cell": {"a": 7.414, "b": 6.482, "c": 6.17}, "sites": [["Cu", "4b", 0.2492, 0.17, 0], ["Zn", "2a", 0, 0.3437, 0.4924], ["Ge", "2a", 0, 0.6672, 0.9924], ["S", "2a", 0, 0.341, 0.8723], ["S", "2a", 0, 0.678, 0.3571], ["S", "4b", 0.2441, 0.8379, 0.8686]], "relaxed_in": "r²SCAN", "starting_structure": "a calculated one from the Materials Project"}, "ground_state": {"method": "r²SCAN", "program": "our DFT code", "energy_above_hull_meV_per_atom": 6, "magnetic_order": "none"}, "notes_on_the_results": {"notes": ["Charges from +1 to −1 were calculated, in a supercell of 64 atoms whose images lie 11.6 Å apart. There, at one mean-value k-point, away from Γ, VASP relaxed eight defect structures with PBEsol, and then, with r²SCAN, the best at each charge that the defect held. A relaxation stops, often at its first step in the second functional, once it is predicted to gain under 4 meV more in the first or 8 meV in the second, and that gain is counted. One that runs out of steps may have up to 50 meV left. The size correction (after Kumagai and Oba) uses a static permittivity of 9.3 to 10.2 by axis. Of three sites it is on the one that is lowest at a charge of −1, by 0.03 and 0.10 eV in PBEsol. Its other charges were started only there, and on another site its levels may differ.", "VASP then ran HSE06 on three of the defect's structures and on the perfect cell, with the atoms held. Those are the states that were stable in r²SCAN or might become so, and the hybrid hasn't tested any other charge. The valence-band top is the perfect cell's highest level, moved by r²SCAN's step from its k-point to the true top, and the gap of 1.8 eV is HSE06's by our DFT code.", "As the Fermi level rises through the gap, the defect's charge goes from 0 to −1. (0/−1) lies 0.57 eV above the valence-band top and 1.20 eV below the conduction-band bottom. No positive state was found to be stable in the gap (but no starting structure put a second hole into the first one's distortion).", "Counting from the valence-band top, the study from r²SCAN's energies, in the same gap, has (0/−1) at 0.54 eV. That study's energy at a charge of 0 isn't plain r²SCAN's, whose self-interaction tends to spread a carrier. The trapped hole's energy is taken from its orbital, as calculated in the same structure without that carrier.", "At a charge of −1, it has 1 Ge at 1.82 Å, 1 Zn at 1.95 Å and 2 Cu at 1.99 Å, where S had 1 Ge at 2.25 Å, 2 Cu at 2.28 Å and 1 Zn at 2.32 Å. At a charge of 0, with one unpaired electron and 76% of the atoms' spin on two Cu and one N, it has 1 Ge at 1.85 Å, 2 Cu at 1.95 Å and 1 Zn at 1.99 Å, where S had 1 Ge at 2.25 Å, 2 Cu at 2.28 Å and 1 Zn at 2.32 Å.", "With self-interaction taken out, the study in r²SCAN traps a hole 0.54 eV from the valence-band top, at a charge of 0. Methods can differ by half an eV or more on such a carrier, even on one structure.", "The remaining notes are on the crystal's structure and ground state.", "The crystal lies 6 meV per atom above another structure of this formula, one from our own calculations in space group I-4."]}, "run_times": {"this_property": ["Our DFT code, r²SCAN single point (16 atoms, 36 k-points): 16 s on 4 vCPUs (AMD EPYC).", "Our DFT code, HSE06 single point with band energies (16 atoms, 54 k-points, bands at 1 k-point): 2.0 min on 16 vCPUs (AMD EPYC).", "Our DFT code, r²SCAN single point with band energies (16 atoms, 64 k-points, bands at 4 k-points): 22 s on 4 vCPUs (AMD EPYC).", "Our DFT code, r²SCAN DFPT Γ-point phonons, permittivity and Born charges with their ground state (16 atoms, 96 k-points, 294-point k-mesh for the density and further k-points of its own for the field's response): 3.4 min on 16 vCPUs (AMD EPYC).", "pydefect, finite-size charge corrections, 12 runs: 2 to 3 s each on 4 vCPUs, summing to 27 s.", "Its runs, timed or not, include those on the perfect crystal, and the semilocal search for the defect's structures."]}}